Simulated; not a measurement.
{"what": "Decomposition of CH3C(CH3)NC(CH3)O in the gas", "formula": "C5H9NO", "about": "The first step by which one uncharged molecule falls into two, in the gas, which competes with atomic layer deposition. Routes of several steps, chains of radicals, reactions between molecules and those on surfaces weren't searched, and any of them can be far faster. The molecule is a precursor, a co-reactant or a possible by-product of a cycle that deposits a conductor, and may never have been made. Formulas show which atoms are joined, and no multiple bonds.", "method": {"program": "The DFT code, in Gaussian basis sets, with all electrons and scalar relativity (X2C), but for the values that are marked as in plane waves.", "search": "The learned potential OrbMol-v2 searched each species' shapes, conformers and spins. It also ranked the breaking of every bond outside a ring, and the usual eliminations, in which an atom or group moves through a ring of up to six to another that then leaves. It sought the saddles of up to six with low products. DFT followed the loss of each ligand from a metal, and what the potential found likeliest of the rest. Retro-ene steps, those that break two bonds of a ring, and most within one alkyl group weren't searched.", "structures": "The lowest few forms of each low spin, and the saddles, were relaxed in PBE0-D3(BJ), which also gave the harmonic vibrations. That used x2c-TZVPPall on C and H, and the energies' basis on other atoms.", "energies": "Single points on those structures, each with a search for lower electronic states, in x2c-TZVPPall (quadruple zeta from K on) with added diffuse functions, and with no counterpoise correction. Open shells are unrestricted, and so is a singlet where that lowers it. Each species has the spin that is lowest in ωB97M-V, which is the main method, and a saddle has the molecule's. ωB97M(2) is a double hybrid, which can fail badly for a partly filled d shell.", "CCSD(T)": "On restricted Hartree–Fock orbitals, in x2c-TZVPPall, plus MP2's change on going to x2c-QZVPPall with added diffuse functions. Hf to Hg instead have cc-pwCVTZ-PP and cc-pwCVQZ-PP, with core potentials. The valence is correlated, with any shells just under it. It isn't extrapolated to a complete basis.", "plane_waves": "Four functionals that are used on metals' surfaces are shown for comparison, and enter no rate. They are PAW single points on the same structures and spins, with 10 Å or more between periodic images, and cutoffs centred on 510 or 570 eV. RPBE has no dispersion, and optB88-vdW is close kin to rev-vdW-DF2, so their agreement shows little.", "thermal_terms": "An ideal gas of rigid rotors with unscaled harmonic vibrations, in one conformer. The entropy of modes under about 100 cm⁻¹ is damped by Grimme's formula. All the methods share these terms, and the spin–orbit shift.", "charges_and_bond_orders": "Intrinsic charges come from the DFT code's own form of intrinsic atomic orbitals, and bond orders are Wiberg–Mayer indices in similar orbitals.", "rates": "A channel with a saddle has transition-state theory's rate, with no tunnelling. One without is a rough ceiling, as no path was calculated: the equilibrium constant, times the rate at which its products would rejoin at every collision of hard spheres 5 Å across. That ceiling and kT/h cap every channel. A barrier to rejoining, a change of spin or the need to line up can make the real rate lower by powers of ten. Each is then slowed to 100 Pa of N2 by Lindemann and Hinshelwood's formula, with strong collisions and harmonic states. They're forward rates alone, and an error of 10 kJ/mol changes one 8-fold at 300 °C. The shared entropies' error can be tenfold too, and isn't in the spread."}, "check_against_measurements": "On 36 measured main-group bond enthalpies (nearly all to H, halogens or alkyls, and none of them to Ga or In), ωB97M-V is off by a mean of 10 kJ/mol (3.1%), and passes the marks that were set beforehand. Against 5 measured rates of silanes' and aluminium alkyls' eliminations at high pressure, the rates were off by a mean factor of 18.1 in ωB97M-V, 19.8 in PBE0-D3(BJ) and 86.0 in r²SCAN-D4. As free-energy barriers, in ωB97M-V, 8 differences between them of over 0.2 eV (0.68 on average) were 29% off, and 100% had the right sign. So ωB97M-V missed our pass mark (tenfold, with differences under 50% off and 85% right in sign). No transition metal's rate was checked, nor the slowing at low pressure.", "searched": {"starts_of_the_molecule": 32, "channels_ranked_by_the_learned_potential": 8, "saddles_sought": 1, "saddles_that_it_found": 0}, "doubts": ["A molecule with a ring or a multiple bond often falls apart fastest by a shift of hydrogen, a retro-ene step or its ring's opening, which the total lacks.", "Some of these results are doubtful; see the notes after them."], "channels": [{"reaction": "CH3C(CH3)NC(CH3)O → CH3C(CH3)NCO + CH3", "how": "a covalent bond breaks", "products_less_the_molecule": {"enthalpy_at_298_K_kJ_per_mol": {"ωB97M-V": 312.9, "PBE0-D3(BJ)": 289.1, "r²SCAN-D4": 262.9, "ωB97M(2)": 316.3, "CCSD(T)": 313.1}, "agreement": "They agree on its sign, and span 53 kJ/mol, or 17% of ωB97M-V's.", "the_same_in_plane_waves": {"rev-vdW-DF2": 288.6, "r²SCAN+rVV10": 266.1, "optB88-vdW": 282.5, "RPBE": 251.1}, "PBE0-D3(BJ)_entropy_at_298_K_and_1_bar_J_per_mol_K": 171}, "ceiling_on_the_forward_rate_at_300_°C": {"log10_per_s_in_100_Pa_of_N2": {"ωB97M-V": -9.4, "PBE0-D3(BJ)": -7.2, "r²SCAN-D4": -4.8, "ωB97M(2)": -9.7, "CCSD(T)": -9.4}, "in_ωB97M-V": {"at_high_pressure": {"log10_per_s": -9.4, "Arrhenius_energy_kJ_per_mol": 315, "log10_of_the_prefactor_per_s": 19.4}, "log10_of_the_share_of_10_Pa_of_this_reactant_that_this_step_alone_would_split_at_equilibrium": -7.7}}}, {"reaction": "CH3C(CH3)NC(CH3)O → CH3C(CH3)N + CH3CO", "how": "a covalent bond breaks", "products_less_the_molecule": {"enthalpy_at_298_K_kJ_per_mol": {"ωB97M-V": 321.2, "PBE0-D3(BJ)": 318.6, "r²SCAN-D4": 304.2, "ωB97M(2)": 323.1, "CCSD(T)": 316.5}, "agreement": "They agree on its sign, and span 19 kJ/mol, or 6% of ωB97M-V's.", "the_same_in_plane_waves": {"rev-vdW-DF2": 318.3, "r²SCAN+rVV10": 305.8, "optB88-vdW": 310.0, "RPBE": 274.7}, "PBE0-D3(BJ)_entropy_at_298_K_and_1_bar_J_per_mol_K": 178}, "ceiling_on_the_forward_rate_at_300_°C": {"log10_per_s_in_100_Pa_of_N2": {"ωB97M-V": -9.9, "PBE0-D3(BJ)": -9.6, "r²SCAN-D4": -8.3, "ωB97M(2)": -10.0, "CCSD(T)": -9.4}, "in_ωB97M-V": {"at_high_pressure": {"log10_per_s": -9.9, "Arrhenius_energy_kJ_per_mol": 322, "log10_of_the_prefactor_per_s": 19.5}, "log10_of_the_share_of_10_Pa_of_this_reactant_that_this_step_alone_would_split_at_equilibrium": -7.9}}}, {"reaction": "CH3C(CH3)NC(CH3)O → CH3C(CH3)NH + CH2CO", "how": "an elimination", "products_less_the_molecule": {"enthalpy_at_298_K_kJ_per_mol": {"ωB97M-V": 119.2, "PBE0-D3(BJ)": 131.2, "r²SCAN-D4": 123.0, "ωB97M(2)": 121.7, "CCSD(T)": 121.3}, "agreement": "They agree on its sign, and span 12 kJ/mol, or 10% of ωB97M-V's.", "the_same_in_plane_waves": {"rev-vdW-DF2": 119.4, "r²SCAN+rVV10": 126.3, "optB88-vdW": 117.7, "RPBE": 88.8}, "PBE0-D3(BJ)_entropy_at_298_K_and_1_bar_J_per_mol_K": 153}, "saddle": "In 48 tries the learned potential found no saddle that joins these, which doesn't show that there is none. It has no rate."}], "these_channels_together": {"conditions": "10 Pa of the vapour in 100 Pa of N2. In ωB97M-V at 300 °C the fastest is CH3C(CH3)NC(CH3)O → CH3C(CH3)NCO + CH3, which has only a ceiling. It's for single molecules, with no oligomer counted.", "fastest_of_them_at_300_°C": "the same in every method", "log10_of_the_ceiling_on_the_forward_rate_per_s": {"100 °C": {"ωB97M-V": -24.7, "PBE0-D3(BJ)": -21.4, "r²SCAN-D4": -17.7, "ωB97M(2)": -25.1, "CCSD(T)": -24.5}, "200 °C": {"ωB97M-V": -15.3, "PBE0-D3(BJ)": -12.8, "r²SCAN-D4": -9.9, "ωB97M(2)": -15.7, "CCSD(T)": -15.2}, "300 °C": {"ωB97M-V": -9.2, "PBE0-D3(BJ)": -7.2, "r²SCAN-D4": -4.8, "ωB97M(2)": -9.5, "CCSD(T)": -9.1}, "400 °C": {"ωB97M-V": -4.9, "PBE0-D3(BJ)": -3.2, "r²SCAN-D4": -1.2, "ωB97M(2)": -5.2, "CCSD(T)": -4.8}}, "spread_across_methods_in_powers_of_ten": {"100 °C": 7.4, "200 °C": 5.8, "300 °C": 4.7, "400 °C": 4.0}, "°C_at_which_the_ceiling_on_the_forward_rate_reaches_0.01_per_s": {"ωB97M-V": 490, "PBE0-D3(BJ)": 440, "r²SCAN-D4": 375, "ωB97M(2)": 500, "CCSD(T)": 490}, "°C_at_which_CH3C(CH3)NC(CH3)O → CH3C(CH3)NCO + CH3_alone_would_split_1%_of_10_Pa_of_its_reactant_at_equilibrium": {"ωB97M-V": 670, "PBE0-D3(BJ)": 600, "r²SCAN-D4": 520, "ωB97M(2)": 680, "CCSD(T)": 670}}, "species": [{"species": "CH3C(CH3)NC(CH3)O", "spin_in_ωB97M-V": "singlet", "in_PBE0-D3(BJ)": {"bond_lengths_Å": {"C–H": [1.09], "C–C": [1.49, 1.5], "C–N": [1.27, 1.39], "C–O": [1.21]}, "dipole_moment_D": 3.74, "highest_filled_level_eV": -7.07, "orbital_gap_eV": 6.38, "zero_point_energy_kJ_per_mol": 350.9, "entropy_at_298_K_J_per_mol_K": 384, "atoms_Å": "C 0.000 0.000 0.000; H 0.340 -0.937 0.435; H 0.861 0.667 -0.090; H -0.706 0.487 0.676; C -0.630 -0.187 -1.347; C -1.153 1.047 -2.008; H -1.579 0.810 -2.979; H -1.913 1.521 -1.381; H -0.348 1.776 -2.131; N -0.748 -1.299 -1.941; C -0.242 -2.499 -1.459; C -1.303 -3.488 -1.065; H -1.910 -3.078 -0.254; H -1.974 -3.666 -1.906; H -0.840 -4.420 -0.749; O 0.940 -2.751 -1.445"}}, {"species": "CH3", "spin_in_ωB97M-V": "doublet", "in_PBE0-D3(BJ)": {"bond_lengths_Å": {"C–H": [1.08]}, "atoms_Å": "C 0.000 0.000 0.000; H 0.208 0.568 0.894; H -0.318 -1.029 0.076; H 0.110 0.460 -0.970"}}, {"species": "CH3C(CH3)NCO", "spin_in_ωB97M-V": "doublet", "in_PBE0-D3(BJ)": {"bond_lengths_Å": {"C–H": [1.09, 1.1], "C–C": [1.48, 1.49], "C–N": [1.2, 1.36], "C–O": [1.17]}, "atoms_Å": "C 0.000 0.000 0.000; H 0.426 -0.435 -0.915; H 0.238 1.067 -0.013; H 0.512 -0.457 0.847; C -1.465 -0.226 0.085; C -2.042 -1.431 0.728; H -1.982 -2.313 0.074; H -3.095 -1.278 0.968; H -1.504 -1.676 1.645; N -2.287 0.502 -0.723; C -2.324 1.431 -1.484; O -2.481 2.319 -2.230"}}, {"species": "CH3C(CH3)N", "spin_in_ωB97M-V": "doublet", "in_PBE0-D3(BJ)": {"bond_lengths_Å": {"C–H": [1.09], "C–C": [1.51], "C–N": [1.25]}, "atoms_Å": "C 0.000 0.000 0.000; H 0.149 -0.201 1.058; H -0.613 0.897 -0.114; H -0.543 -0.833 -0.453; C 1.318 0.191 -0.703; C 1.286 0.479 -2.180; H 2.293 0.597 -2.575; H 0.786 -0.337 -2.706; H 0.716 1.392 -2.367; N 2.397 0.114 -0.083"}}, {"species": "CH3CO", "spin_in_ωB97M-V": "doublet", "in_PBE0-D3(BJ)": {"bond_lengths_Å": {"C–H": [1.09], "C–C": [1.5], "C–O": [1.18]}, "atoms_Å": "C 0.000 0.000 0.000; H 0.512 0.941 0.216; H 0.000 -0.647 0.879; H 0.512 -0.542 -0.796; C -1.417 0.232 -0.418; O -2.005 1.244 -0.534"}}, {"species": "CH2CO", "spin_in_ωB97M-V": "singlet", "in_PBE0-D3(BJ)": {"bond_lengths_Å": {"C–H": [1.08], "C–C": [1.31], "C–O": [1.16]}, "atoms_Å": "C 0.000 0.000 0.000; H 0.472 -0.919 0.310; H -1.071 0.066 -0.116; C 0.737 1.052 -0.238; O 1.390 1.983 -0.449"}}, {"species": "CH3C(CH3)NH", "spin_in_ωB97M-V": "singlet", "in_PBE0-D3(BJ)": {"bond_lengths_Å": {"C–H": [1.09], "C–C": [1.5], "C–N": [1.27], "N–H": [1.02]}, "atoms_Å": "C 0.000 0.000 0.000; H -0.010 0.065 -1.088; H 0.692 -0.791 0.300; H -0.992 -0.305 0.344; C 0.393 1.305 0.629; C 0.435 1.322 2.126; H 1.140 0.573 2.497; H 0.730 2.305 2.483; H -0.544 1.063 2.539; N 0.686 2.362 -0.008; H 0.619 2.205 -1.014"}}], "relaxed_again_in_plane_waves": {"method": "From the same search, relaxed in rev-vdW-DF2 with the spin held, and with vibrations by finite differences. Its entropy is harmonic, at 1 bar, with softer modes raised to 50 cm⁻¹.", "species": [{"species": "CH3C(CH3)NC(CH3)O", "in_rev-vdW-DF2": {"spin": "singlet", "entropy_at_298_K_J_per_mol_K": 394, "wavenumbers_cm⁻¹_(imaginary_as_negative)": "46 70 82 120 157 167 338 415 440 493 596 625 746 863 900 919 960 1017 1066 1068 1220 1236 1333 1352 1357 1413 1415 1418 1422 1433 1437 1671 1696 2941 2948 2953 2990 2998 3014 3054 3060 3065"}}]}, "notes_on_the_results": {"doubts": ["The total lacks CH3C(CH3)NC(CH3)O → CH3C(CH3)NH + CH2CO, which has no rate but may be faster."]}, "run_times": ["search over shapes, conformers and spins, with the learned potential OrbMol-v2, 7 runs (4 to 16 atoms): 11 to 49 s each on 4 vCPUs (AMD EPYC).", "rev-vdW-DF2 relaxations and vibrations in plane waves, in the DFT code (16 atoms): 1,055 s on 8 vCPUs (AMD EPYC).", "single points in four functionals in plane waves, in the DFT code, 8 runs (4 to 16 atoms): 67 to 137 s each on 8 vCPUs (AMD EPYC, Intel Xeon).", "PBE0-D3(BJ) relaxations and vibrations, in the DFT code (16 atoms): 50 s on 8 vCPUs (Intel Xeon).", "single points in four functionals, with PBE0's charges and bond orders, in the DFT code (16 atoms): 53 s on 8 vCPUs (Intel Xeon).", "survey of the ways to fall apart, with the learned potential OrbMol-v2 (16 atoms): 32 s on 4 vCPUs (AMD EPYC).", "CCSD(T) in a triple-zeta basis, and MP2 in a quadruple-zeta one, in the DFT code, 2 runs (12 to 16 atoms): 199 to 200 s each on 16 vCPUs (AMD EPYC, Intel Xeon).", "PBE0-D3(BJ) relaxations and vibrations, in the DFT code, 6 runs (4 to 12 atoms): 8 to 171 s each on 4 vCPUs (AMD EPYC, Intel Xeon).", "single points in four functionals, with PBE0's charges and bond orders, in the DFT code, 6 runs (4 to 12 atoms): 8 to 113 s each on 4 vCPUs (AMD EPYC, Intel Xeon).", "CCSD(T) in a triple-zeta basis, and MP2 in a quadruple-zeta one, in the DFT code, 3 runs (4 to 6 atoms): 4 to 22 s each on 4 vCPUs (AMD EPYC).", "CCSD(T) in a triple-zeta basis, and MP2 in a quadruple-zeta one, in the DFT code, 2 runs (10 to 11 atoms): 15 to 74 s each on 8 vCPUs (AMD EPYC).", "search for a saddle point, with the learned potential OrbMol-v2 (16 atoms): 400 s on 4 vCPUs (AMD EPYC)."]}